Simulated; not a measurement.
{"formula": "BaCuSF", "space_group": "P4/nmm", "property": "point defect", "of": {"defect": "Mn on Cu's site"}, "method": {"name": "HSE06 supercell at one k-point, with the atoms held where r²SCAN left them after a search in PBEsol, and corrected for its size", "program": "VASP 6.6.1, with our DFT code for the band gap and the permittivities, and pydefect 0.10.1 for the correction", "known_error": "Twelve levels of V to Ni in five semiconductors, none an oxide or halide, lay 0.2 eV too near the valence band on average and up to 0.75."}, "notes": ["Charges from +4 to −2 were calculated, in a supercell of 64 atoms whose images lie 11.6 Å apart. There, at one mean-value k-point, away from Γ, VASP relaxed 43 defect structures with PBEsol, and then, with r²SCAN, the best at each charge that the defect held. A relaxation stops, often at its first step in the second functional, once it is predicted to gain under 4 meV more in the first or 8 meV in the second, and that gain is counted. One that runs out of steps may have up to 50 meV left. The size correction (after Kumagai and Oba) uses a static permittivity of 12.2 to 14.0 by axis.", "Where Mn has a partly filled d or f shell, its levels are less sure, since its structures and spins come from semilocal functionals, and a hybrid too can misplace such a shell.", "Only the nearest neighbours are listed, so longer bonds may be left out.", "The remaining notes are on the crystal's structure and ground state.", "r²SCAN puts Cu's and Ag's filled d levels too high, so such a compound's gap is typically 0.6 to 1.1 eV too narrow, and can close."], "caution": "Some of these results are doubtful; see the notes after them.", "values": {"host_band_gap_eV": 2.76, "stable_charges": [1, 0], "transition_levels": [{"charges": "+1/0", "above_valence_band_eV": 2.31, "below_conduction_band_eV": 0.46}]}, "structure": {"origin_choice": 2, "cell": {"a": 4.092, "c": 9.071}, "sites": [["Ba", "2c", 0.25, 0.25, 0.3209], ["Cu", "2a", 0.75, 0.25, 0], ["S", "2c", 0.25, 0.25, 0.8568], ["F", "2b", 0.75, 0.25, 0.5]], "relaxed_in": "r²SCAN", "starting_structure": "a calculated one from the Materials Project"}, "ground_state": {"method": "r²SCAN", "program": "our DFT code", "energy_above_hull_meV_per_atom": 0, "magnetic_order": "none"}, "notes_on_the_results": {"notes": ["VASP then ran HSE06 on six of the defect's structures and on the perfect cell, with the atoms held. Those are the states that were stable in r²SCAN or might become so, with any other spin that lay lowest in PBEsol but that neither of the two could hold, and the hybrid hasn't tested any other charge. The valence-band top is the perfect cell's highest level, moved by r²SCAN's step from its k-point to the true top, and the gap of 2.8 eV is HSE06's by our DFT code.", "As the Fermi level rises through the gap, the defect's charge goes from +1 to 0. (+1/0) lies 2.31 eV above the valence-band top and 0.46 eV below the conduction-band bottom. No negative state was found to be stable in the gap (though the crossing (0/−1) lies only 0.06 eV inside the conduction band).", "Counting from the valence-band top, the study from r²SCAN's energies, in the same gap, has (+1/0) at 2.16 eV; (0/−1) at 2.44 eV.", "At a charge of +1, with five unpaired electrons and 94% of the atoms' spin on one Mn, it has 4 S at 2.43 Å and 4 Cu at 2.92 Å, where Cu had 4 S at 2.42 Å and 4 Cu at 2.89 Å. At a charge of 0, with four unpaired electrons and 97% of the atoms' spin on one Mn, it has 4 S at 2.46 Å and 4 Cu at 2.90 to 2.93 Å, where Cu had 4 S at 2.42 Å and 4 Cu at 2.89 Å.", "In HSE06 some of the charge is in a band at a charge of +4 and +2, so those are left out.", "HSE06 often makes so wide a gap too narrow, by a few tenths of an eV or, in the widest, by over 2 eV, so levels may lie further from one edge or both than is given, and one just inside the true gap may be missed."]}, "run_times": {"this_property": ["Our DFT code, r²SCAN single point (8 atoms, 64 k-points): 16 s on 4 vCPUs (AMD EPYC 7R43).", "Our DFT code, HSE06 single point (8 atoms, 64 k-points): 10 s on 16 vCPUs (AMD EPYC).", "Our DFT code, r²SCAN single point with band energies (8 atoms, 128 k-points, bands at 4 k-points): 4 s on 4 vCPUs (AMD EPYC 9R45).", "Our DFT code, r²SCAN DFPT Γ-point phonons, permittivity and Born charges with their ground state (8 atoms, 100 k-points, further k-points of its own for the field's response): 63 s on 4 vCPUs (Intel Xeon 6975P-C).", "pydefect, finite-size charge corrections, 50 runs: 2 to 3 s each on 4 vCPUs (AMD EPYC), summing to 1.9 min.", "Its runs, timed or not, include those on the perfect crystal, and the semilocal search for the defect's structures."]}}